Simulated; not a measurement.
{"series": "on α-cristobalite SiO₂(101) with 4.9 single silanols per nm²: first AlMe₂(OiPr) monomer binds at O–H and loses Me as CH₄; and in this step the radical R takes a hydrogen from the grafted group's OiPr", "what_changes": "the radical R", "about": "These values are gathered from the members' own records, and the series may have further members that aren't given here. A pair of members is compared in the methods that have both. The methods disagree on it if two put it in opposite orders, each by more than any stated margin, and it's otherwise too close to tell if one is within that margin. Signs are counted likewise. A percentage is null where the mean size is within the margin. Agreement between methods doesn't show that they're right.", "quantities": [{"quantity": "the reaction energy, in eV", "methods_and_checks": ["Plane-wave PAW DFT on slabs in the DFT code, with no zero-point terms. A learned potential proposed the structures, r²SCAN+rVV10 converged them, and any other method is a single point on those. This sort of step hasn't been checked against measurements. Where 17 of our saddles' energies from the gas were set against experiments, mostly for small molecules on silicon and metals, r²SCAN+rVV10 was off by 0.38 eV on average (70% of their mean size), and too low in 16. On the same structures the error was 0.30 eV (55%) in rev-vdW-DF2, 0.28 eV (51%) in RPBE. RPBE has no dispersion term, so can put a state that dispersion binds, as it does a large adsorbed molecule, far too high. The methods' agreement is therefore also counted without it."], "members": [{"member": "H", "note": "Its radical was aimed by rule, with no wider search.", "r²SCAN+rVV10": -0.56, "HSE06-D3(BJ)": -0.38, "rev-vdW-DF2": -0.59, "RPBE": -0.57, "ωB97M-V": -0.36}, {"member": "O", "r²SCAN+rVV10": -0.56, "HSE06-D3(BJ)": -0.39, "rev-vdW-DF2": -0.53, "RPBE": -0.53, "ωB97M-V": -0.27}], "agreement": {"margin": 0.03, "all methods but RPBE": {"on_each_member's_sign": {"agree": 2, "disagree": 0}, "on_each_pair's_order": {"agree": 0, "disagree": 0, "too_close_to_tell": 1}}, "all methods": {"on_each_member's_sign": {"agree": 2, "disagree": 0}, "on_each_pair's_order": {"agree": 0, "disagree": 0, "too_close_to_tell": 1}}, "HSE06-D3(BJ) against r²SCAN+rVV10": {"on_each_member's_sign": {"agree": 2, "disagree": 0}, "on_each_pair's_order": {"agree": 0, "disagree": 0, "too_close_to_tell": 1}, "mean_difference": 0.175, "mean_absolute_difference_as_percent_of_the_mean_size": 31.3, "mean_absolute_difference_in_changes_between_members_as_percent_of_their_mean_size": null}, "rev-vdW-DF2 against r²SCAN+rVV10": {"on_each_member's_sign": {"agree": 2, "disagree": 0}, "on_each_pair's_order": {"agree": 0, "disagree": 0, "too_close_to_tell": 1}, "mean_difference": 0.0, "mean_absolute_difference_as_percent_of_the_mean_size": 5.4, "mean_absolute_difference_in_changes_between_members_as_percent_of_their_mean_size": null}, "ωB97M-V against r²SCAN+rVV10": {"on_each_member's_sign": {"agree": 2, "disagree": 0}, "on_each_pair's_order": {"agree": 0, "disagree": 0, "too_close_to_tell": 1}, "mean_difference": 0.245, "mean_absolute_difference_as_percent_of_the_mean_size": 43.8, "mean_absolute_difference_in_changes_between_members_as_percent_of_their_mean_size": null}, "RPBE against r²SCAN+rVV10": {"on_each_member's_sign": {"agree": 2, "disagree": 0}, "on_each_pair's_order": {"agree": 0, "disagree": 0, "too_close_to_tell": 1}, "mean_difference": 0.01, "mean_absolute_difference_as_percent_of_the_mean_size": 3.6, "mean_absolute_difference_in_changes_between_members_as_percent_of_their_mean_size": null}}}]}